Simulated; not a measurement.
{"formula": "Pd6Au3Ga", "space_group": "P2_1/m", "property": "plasma frequency and Fermi velocity", "method": {"name": "r²SCAN", "program": "The DFT code and BoltzTraP2 26.3.1", "known_error": "In our tests on 28 metals, its plasma frequencies missed the measured ones by 13% in the median and were mostly too high, most of all in the magnets Fe and FeSn, at 1.7 and 2.6 times the measured."}, "notes": ["BoltzTraP2 interpolated the bands from 10695 irreducible k-points. The sums over the Fermi surface are at 300 K, without spin–orbit coupling. The plasma frequency is Drude's, unscreened. All electrons are taken to have one mean free path λ, which isn't calculated. Correlations that make electrons heavier are left out."], "structure": {"cell": {"a": 8.472, "b": 4.101, "c": 9.018, "beta": 95.28}, "sites": [["Pd", "2e", 0.0455, 0.25, 0.3913], ["Pd", "2e", 0.1552, 0.25, 0.6894], ["Pd", "2e", 0.2171, 0.25, 0.9902], ["Pd", "2e", 0.4516, 0.25, 0.5987], ["Pd", "2e", 0.6546, 0.25, 0.2013], ["Pd", "2e", 0.8799, 0.25, 0.8276], ["Au", "2e", 0.343, 0.25, 0.29], ["Au", "2e", 0.5541, 0.25, 0.9035], ["Au", "2e", 0.7535, 0.25, 0.5084], ["Ga", "2e", 0.9353, 0.25, 0.1227]], "relaxed_in": "r²SCAN", "starting_structure": "a calculated one from the Alexandria database"}, "values": {"plasma_frequency_eV": 4.14, "rms_fermi_velocity_1e5_m_per_s": 4.25, "resistivity_times_mean_free_path_1e-16_ohm_m2": 14.6, "lowest_plasma_frequency_eV": 3.86, "highest_plasma_frequency_eV": 4.46, "resistivity_times_mean_free_path_along_best_axis_1e-16_ohm_m2": 13.2, "resistivity_times_mean_free_path_along_worst_axis_1e-16_ohm_m2": 16.8}, "ground_state": {"method": "r²SCAN", "program": "dft", "energy_above_hull_meV_per_atom": 7, "magnetic_order": "none"}, "notes_on_the_results": {"notes": ["The plasma frequency is 4.46 eV at 14° from c, 4.07 along b and 3.86 at 14° from the normal to the bc plane, with a root mean square of 4.14. On their own k-mesh, these sums have 0.57 states per eV and atom at the Fermi level.", "The resistivity times λ is 13.2 × 10⁻¹⁶ Ω m² at 18° from c, 14.1 along b and 16.8 at 18° from the normal to the bc plane, with a harmonic mean of 14.6."]}, "run_times": {"this_property": ["r²SCAN single point with band energies, 39 runs (20 atoms, 150 k-points): from 42 s (bands at 72 k-points) to 3.0 min (bands at 535 k-points) on 16 vCPUs, summing to 64 min.", "BoltzTraP2, band interpolation and Boltzmann transport, 4 runs (20 atoms): from 5 s (10 bands, 72 irreducible k-points) to 14 s (12 bands, 1,332 irreducible k-points) on 4 vCPUs (AMD EPYC), summing to 33 s.", "BoltzTraP2, band interpolation and Boltzmann transport, 2 runs (20 atoms, 12 bands): 40 s (3,828 irreducible k-points) and 5.8 min (10,695 irreducible k-points) on 32 vCPUs (AMD EPYC).", "Together these used 21 vCPU-hours."]}}